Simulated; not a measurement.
{"formula": "Zn3Se2S", "space_group": "Cc", "property": "lattice thermal conductivity", "of": {"temperature_K": 300}, "method": {"name": "the phonons' Boltzmann equation with three-phonon, four-phonon and isotope scattering, and wave-like tunnelling between branches, on forces from r²SCAN", "program": "The DFT code, phono3py 4.13 and FourPhonon 1.3, with our own scripts for the force constants", "known_error": "In our test of r²SCAN near 300 K on 44 crystals that are bonded in three dimensions, it lay typically 13% above single crystals' measured values and 50% above polycrystals', and one in ten was off by a factor of 2."}, "notes": ["Se and S are ordered here on sites with like surroundings, over which a real sample may mix them at random. The conductivity is the ordered model's. Scattering by disorder is left out, so the disordered alloy's may be several times lower, above all where it mixes unlike masses.", "The conductivity is a mean over directions, for the perfect lattice as it is at 0 K, whether or not that survives to this temperature.", "The force constants were fitted to the forces in 142 randomly displaced supercells, with Born charges found by perturbation theory with r²SCAN.", "The strongest bonds set the cubic forces' share, which says little of a loosely held atom.", "The carriers' medians are weighted by the heat that each mode carries, and that of the free path needn't be the product of the other two. These medians follow whichever modes still carry the heat, so more scattering can raise them.", "Branches are counted from the lowest at each wavevector.", "The phonons' mesh has 810 wavevectors, and a listed mode's share of the heat is that of all its equivalent wavevectors together. The modes nearest Γ also stand for the longer waves that the mesh misses, so their shares, and those of the lowest frequencies, depend on the mesh.", "Tunnelling between branches is in the conductivity, and is left out of the shares of the heat and of the medians.", "The grains' walls are taken to scatter every phonon. The values by axis within one grain have the bulk crystal's tunnelling.", "This cell is nearly made up of copies of a smaller one, whose branches it folds together, so tunnelling's share isn't settled. In our test, on structures that a learned potential relaxed and with its forces, practically pure MgO, Si and AlN in cells of 16 to 64 atoms got 11 to 25% less conductivity than in their own cells, and up to 22% of it counted as tunnelling, against under 1%.", "An element's sites are numbered in the order in which the structure lists them.", "Wavevectors q are in the reciprocal axes of the conventional cell.", "The remaining notes are on the crystal's structure and ground state.", "The gap in r²SCAN is typically 20 to 30% too narrow, by our tests."], "values": {"conductivity_W_per_m_K": 15, "conductivity_by_axis_W_per_m_K": {"a": 15, "b": 14, "c": 15}, "principal_conductivities_W_per_m_K": [14, 14, 16], "isotopically_pure_conductivity_W_per_m_K": 15, "conductivity_in_100_nm_grains_W_per_m_K": 5.7, "conductivity_by_axis_within_one_100_nm_grain_W_per_m_K": {"a": 6.0, "b": 5.3, "c": 5.8}, "frequency_below_which_heat_is_carried_in_100_nm_grains_cm-1": {"50%": 59, "90%": 127}, "percent_of_heat_by_the_lowest_three_branches_in_100_nm_grains": 60, "lattice_thermal_diffusivity_mm2_per_s": 8.2, "isochoric_heat_capacity_MJ_per_m3_K": 1.79, "heat_carriers": {"median_free_path_nm": 230, "median_speed_km_per_s": 2.5, "median_lifetime_ps": 77, "percent_of_heat_capacity_that_carries_half_the_heat": 0.62}, "frequency_below_which_heat_is_carried_cm-1": {"50%": 38, "90%": 83}, "percent_of_heat_by_frequency_cm-1": {"0 to 20": 14, "20 to 40": 38, "40 to 60": 27, "60 to 80": 10, "80 to 100": 3, "100 to 120": 3, "over 120": 5}, "percent_of_heat_by_branch": {"1": 33, "2": 23, "3": 26, "4": 3, "5": 2, "6": 1, "7 to 36": 12}, "modes_that_carry_the_most_heat": [{"branch": 3, "at": "q = (0, 1/5, 1/9)", "equivalent_wavevectors": 4, "frequency_cm-1": 37, "speed_km_per_s": 4.6, "lifetime_ps": 170, "percent_of_heat": 3.1}, {"branch": 3, "at": "q = (0, 1/5, 0)", "equivalent_wavevectors": 2, "frequency_cm-1": 27, "speed_km_per_s": 4.8, "lifetime_ps": 260, "percent_of_heat": 3.0}, {"branch": 3, "at": "q = (1/9, 1/5, 0)", "equivalent_wavevectors": 4, "frequency_cm-1": 38, "speed_km_per_s": 4.7, "lifetime_ps": 150, "percent_of_heat": 2.8}, {"branch": 3, "at": "q = (1/9, 0, −1/9)", "equivalent_wavevectors": 2, "frequency_cm-1": 30, "speed_km_per_s": 4.4, "lifetime_ps": 280, "percent_of_heat": 2.7}, {"branch": 1, "at": "q = (1/9, 1/5, 0)", "equivalent_wavevectors": 4, "frequency_cm-1": 19, "speed_km_per_s": 2.7, "lifetime_ps": 310, "percent_of_heat": 1.9}, {"branch": 3, "at": "q = (0, 0, 1/9)", "equivalent_wavevectors": 2, "frequency_cm-1": 30, "speed_km_per_s": 5.0, "lifetime_ps": 150, "percent_of_heat": 1.9}, {"branch": 1, "at": "q = (0, 1/5, 1/9)", "equivalent_wavevectors": 4, "frequency_cm-1": 18, "speed_km_per_s": 2.8, "lifetime_ps": 270, "percent_of_heat": 1.8}, {"branch": 3, "at": "q = (1/9, 0, 0)", "equivalent_wavevectors": 2, "frequency_cm-1": 30, "speed_km_per_s": 5.1, "lifetime_ps": 120, "percent_of_heat": 1.6}], "heat_capacity_weighted_anharmonic_linewidth_percent_of_frequency": 1.2, "cubic_forces_at_classical_thermal_displacements_percent_of_harmonic": 21, "four_phonon_percent_of_heat_carrying_phonons_scattering": 13, "tunnelling_percent_of_conductivity": null}, "structure": {"cell": {"a": 6.825, "b": 11.823, "c": 6.822, "beta": 109.44}, "sites": [["Zn", "4a", 0, 0.0775, 0], ["Zn", "4a", 0.0034, 0.2432, 0.513], ["Zn", "4a", 0.0186, 0.4165, 0.0135], ["Se", "4a", 0.3817, 0.084, 0.1335], ["Se", "4a", 0.3826, 0.2521, 0.6334], ["S", "4a", 0.3823, 0.4187, 0.1342]], "relaxed_in": "r²SCAN", "starting_structure": "a calculated one from the Alexandria database"}, "ground_state": {"method": "r²SCAN", "program": "dft", "energy_above_hull_meV_per_atom": 5, "magnetic_order": "none"}, "notes_on_the_results": {"notes": ["The direction of the lowest principal value lies along b.", "The conductivity would be 16% higher without four-phonon scattering, and 1% lower in the relaxation-time approximation.", "Our own correction for the longest sound waves, which phono3py's mesh samples poorly, gives 14% of the conductivity.", "Tunnelling isn't calculated again for the mean values without four-phonon scattering, with one isotope of each element and in grains, but is held at 0.20 W/(m K).", "By the fitted force constants, the lowest optical mode at Γ is 60 cm⁻¹, moving the atoms mostly along b, with 57% of its kinetic energy on Zn (21% on Zn3 and 18% on Zn2) and 37% on Se (19% on Se2 and 18% on Se1); and the lowest mode of the waves that double the cell, at q = (0, 0, 1/2), is 47 cm⁻¹, with 55% of its kinetic energy on Zn (19% on Zn2 and 18% on Zn3) and 39% on Se (20% on Se1 and 19% on Se2).", "A separate calculation of its harmonic spectrum, by frozen waves, found no imaginary mode at its own wavevectors."]}, "run_times": {"this_property": ["Drawing of randomly displaced supercells: 2 s on 4 vCPUs (AMD EPYC).", "r²SCAN single point, 9 runs: from 13 s (48 atoms, 6 k-points) to 28 s (60 atoms, 2×2×2 k-mesh) on 16 vCPUs, summing to 2.8 min.", "r²SCAN single point, 137 runs: from 17 s (36 atoms, 9 k-points) to 2.7 min (48 atoms, 12 k-points) on 4 vCPUs, summing to 1.7 h.", "r²SCAN DFPT permittivity and Born charges with their ground state (12 atoms, 4×4×4 k-mesh, 6×6×6 k-mesh for the density and further k-points of its own for the field's response): 1.8 min on 16 vCPUs (AMD EPYC).", "phono3py and FourPhonon, phonon Boltzmann transport with three-phonon scattering and randomly sampled four-phonon processes, after a fit of force constants to given forces (12 atoms, 810 three-phonon q-points): 8.3 min on 16 vCPUs (AMD EPYC).", "Together these used 10 vCPU-hours."]}}